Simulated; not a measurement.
{"formula": "CsLuFeO3", "space_group": "Cmcm", "property": "refractive index and optical absorption", "method": {"name": "r²SCAN+U by independent particles, moved to HSE06's gap, without excitons, local fields, phonons or spin–orbit coupling", "program": "dft", "known_error": "We have no test on magnets, and in our tests on 54 other crystals with direct gaps over 1.2 eV, it missed the refractive index measured below the gap by 3% on average."}, "notes": ["In a magnet one shift for all transitions is crude, and those within an ion's own shell, which colour many such crystals, are missing.", "r²SCAN puts lutetium's filled 4f level too high, so it may form the valence top here or mix into it, where a real crystal's doesn't.", "The onsets share the error of HSE06's gap. In our tests on 44 magnetic insulators of 3d metals, HSE06 missed the measured gap, mostly an edge of absorption, by 0.7 eV on average, and was usually too wide.", "The remaining notes are on the crystal's structure and ground state.", "In our tests on oxides, the gap in r²SCAN with a U missed measured ones by 0.5 eV on average, and was about as often too wide as too narrow.", "r²SCAN+U can choose the wrong magnetic order, or give one to a crystal that really has none."], "caution": "The crystal's structure or ground state is in some doubt; see the notes after the results.", "values": {"refractive_index_at_long_wavelengths": 1.92, "electronic_permittivity": 3.7, "refractive_index_at_589_nm": 1.99, "refractive_index_at_589_nm_by_polarisation": {"along a": 2.05, "along b": 1.87, "along c": 2.04}, "birefringence_at_long_wavelengths": 0.139, "birefringence_at_589_nm": 0.178, "abbe_number": null, "onset_of_direct_absorption_at_1_per_μm_eV": 2.76, "onset_above_band_gap_eV": 0.25, "onset_of_direct_absorption_at_10_per_μm_eV": 3.87, "direct_absorption_at_589_nm_per_μm": 0, "efficiency_of_an_ideal_solar_cell_0.5_μm_thick_by_direct_absorption_percent": 6.6}, "structure": {"cell": {"a": 3.516, "b": 13.501, "c": 8.985}, "sites": [["Cs", "4c", 0, 0.2708, 0.25], ["Lu", "4a", 0, 0, 0], ["Fe", "4c", 0, 0.5398, 0.25], ["O", "4c", 0, 0.9632, 0.25], ["O", "8f", 0, 0.4001, 0.5511]], "relaxed_in": "r²SCAN+U (U = 2.5 eV on Fe)", "starting_structure": "a calculated one from the Open Quantum Materials Database"}, "ground_state": {"method": "r²SCAN+U", "program": "dft", "energy_above_hull_meV_per_atom": 180, "magnetic_order": "antiferromagnetic"}, "notes_on_the_results": {"notes": ["Every transition is moved up by 0.59 eV, which makes the least direct gap 2.51 eV, as in HSE06. That is also its band gap.", "The transition across r²SCAN+U's least direct gap is forbidden or nearly so: its Kane energy 2|p|²/m is under 0.01 eV. No transition at that point up to 3.0 eV higher has a mean Kane energy of 1 eV.", "Some polarisation reaches 1 per μm at 2.74 eV, and each has done so by 3.61 eV. But they don't all reach it at once until 3.80 eV. By axis, it is first reached at 2.74 eV along a, 3.60 eV along b and 2.95 eV along c.", "Up to 10 eV, the mean ε₂, smoothed by 0.1 eV, has peaks of 0.59 at 3.2 eV, 0.69 at 3.9 eV and 3.7 at 8.8 eV.", "The mean index rises by 0.0666 from 656 to 486 nm, for an Abbe number of 14.8, which doesn't count, since the crystal absorbs at or near those wavelengths.", "Sunlight (AM1.5G) offers 6.1 mA/cm² above the band gap of 2.51 eV, of which a film 500 nm thick on a mirror, with no reflection at its front, absorbs 3.3. With only the radiative loss of a perfect absorber with that gap, a film's efficiency would be 6.6%.", "The remaining notes are on the crystal's structure and ground state.", "Started from a learned potential's guess instead, DFT relaxes the crystal into another form, with space group Cmcm and 18.13 Å³ per atom, which is 61 meV per atom lower, and which the energy above the hull doesn't count."]}, "run_times": {"this_property": ["HSE06 single point with band energies (24 atoms, 20 k-points, bands at 7 k-points, spin-polarised): 71 s on 16 vCPUs (Intel Xeon).", "r²SCAN+U single point with independent-particle optics (24 atoms, 108 k-points, 261 bands, k·p interpolation between the k-points, spin-polarised): 4.7 min on 16 vCPUs (Intel Xeon).", "r²SCAN+U single point with independent-particle optics (24 atoms, 108 k-points, 1 k-point for the optics, 77 empty bands, spin-polarised): 86 s on 16 vCPUs (Intel Xeon).", "Together these used 1.9 vCPU-hours."]}}